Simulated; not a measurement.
{"formula": "Ti4Mo3Pt", "space_group": "Pmmm", "property": "orbital make-up of the electronic states", "method": {"name": "r²SCAN, with Löwdin's projections of the states", "program": "our DFT code", "known_error": "In our tests on 61 crystals, our DFT code and VASP agreed within 0.05 eV on a centre and 1 point on a share nine times in ten, but another choice of orbitals often changes a share by 10 to 60% of itself, and typically moves a centre by 0.1 eV, or by 0.3 for an early metal's d and 0.7 for a metal's p."}, "notes": ["Our DFT code projects the states on free atoms' orbitals, made orthogonal by Löwdin's method, and our own script averages over energy, so counts and shares are approximate.", "A shell's centre is the mean energy of the middle 80% of its filled states, over all its element's atoms, and its marks are the means around their 10% and 90% points. Its count includes its share of the bonds, so a formally empty shell has one too.", "Energies are from the Fermi level, and states are counted down to −12 eV, or −17 for Ti 3d and Mo 4d. A shell may have gaps between its marks, so its centre is a mean and needn't be a level. Weight in a distant band can pull a mark far out, and the centre too.", "Densities of states are of both spins, and are converged to about 5%, except beside narrow peaks and in dips. Those at the Fermi level are averaged over about 0.1 eV, so beside a steep edge they take in its tail.", "The rest of the states lies in shells that aren't named, such as most elements' outer s, or in no orbital, as between the atoms. Most metals' empty p shells aren't projected on, so their neighbours' counts and shares take in part of that weight.", "These states are calculated without spin–orbit coupling, which would split Pt 5d."], "values": {"filled_shells": {"Ti 3d": {"electrons_per_atom": 2.8, "centre_eV": -1.59, "lower_mark_eV": -3.9, "upper_mark_eV": -0.3}, "Mo 4d": {"electrons_per_atom": 5.5, "centre_eV": -1.67, "lower_mark_eV": -3.4, "upper_mark_eV": -0.4}, "Pt 5d": {"electrons_per_atom": 8.8, "centre_eV": -4.18, "lower_mark_eV": -5.0, "upper_mark_eV": -2.2}}, "states_at_the_fermi_level_per_eV_per_atom": 1.02, "mean_states_per_eV_per_atom_in_ranges_from_the_fermi_level": {"−1.5 to 0 eV": 1.32, "−0.3 to 0 eV": 1.32, "0 to 0.3 eV": 0.8, "0 to 1.5 eV": 0.7}, "shares_at_the_fermi_level_percent": {"Ti 3d": 42, "Mo 4d": 38, "Pt 5d": 3, "the rest": 17}, "states_at_the_fermi_level_per_eV_per_atom_of_its_element": {"Ti 3d": 0.85, "Mo 4d": 1.04, "Pt 5d": 0.22}}, "structure": {"cell": {"a": 3.168, "b": 4.491, "c": 8.76}, "sites": [["Ti", "1a", 0, 0, 0], ["Ti", "1c", 0, 0, 0.5], ["Ti", "2r", 0, 0.5, 0.2474], ["Mo", "1f", 0.5, 0.5, 0], ["Mo", "2s", 0.5, 0, 0.252], ["Pt", "1h", 0.5, 0.5, 0.5]], "relaxed_in": "r²SCAN", "starting_structure": "a calculated one from the Alexandria database"}, "ground_state": {"method": "r²SCAN", "program": "our DFT code", "energy_above_hull_meV_per_atom": 67, "magnetic_order": "none"}, "notes_on_the_results": {"notes": ["Within 1.5 eV of the Fermi level the density of states, per eV and atom and averaged over about 0.1 eV, is highest (1.57) at −0.40 eV. Within 1.5 eV of the Fermi level it is lowest (0.43) at +0.85 eV."]}, "run_times": {"this_property": ["Our DFT code, r²SCAN single point with density of states (8 atoms, 352 k-points, 2,520-point k-mesh for the density of states): 22 s on 16 vCPUs (AMD EPYC)."]}}